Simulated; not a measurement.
{"formula": "PbMoP2O8", "space_group": "C2/c", "property": "Bader charges", "method": {"name": "r²SCAN+U (U = 2.7 eV on Mo), with Bader's analysis of the density", "program": "our DFT code", "known_error": "In our tests on over 100 crystals, our DFT code's and VASP's mean charges of an element differed by 0.01 e in the median, and by about 0.3 e at most, in perchlorates, where our DFT code's match a calculation with all the electrons."}, "notes": ["Sites are numbered by element in the order of the structure's list, and are given only where an element's atoms differ by 0.05 e or more.", "A Bader charge is not an oxidation state: in a salt it's usually smaller, and in an alloy it also counts how the atoms share the space.", "Our own script averages the atoms' charges, and gives any maximum of the density on a bond between two like atoms of a non-metal or metalloid to those atoms.", "The values leave out spin–orbit coupling.", "The remaining notes are on the crystal's structure and ground state.", "The gap in r²SCAN+U may be too narrow, but a U on Mo or W can also open a gap in a crystal that is really a metal.", "r²SCAN+U can choose the wrong magnetic order, or give one to a crystal that really has none."], "structure": {"cell": {"a": 14.164, "b": 14.269, "c": 6.597, "beta": 102.2}, "sites": [["Pb", "8f", 0.1258, 0.1155, 0.4587], ["Mo", "8f", 0.1332, 0.3582, 0.814], ["P", "8f", 0.1126, 0.4039, 0.3034], ["P", "8f", 0.1269, 0.1345, 0.963], ["O", "4e", 0, 0.4252, 0.25], ["O", "4e", 0, 0.6299, 0.25], ["O", "8f", 0.0447, 0.1342, 0.0824], ["O", "8f", 0.1194, 0.215, 0.8036], ["O", "8f", 0.1276, 0.0444, 0.8372], ["O", "8f", 0.1365, 0.3446, 0.4992], ["O", "8f", 0.1382, 0.3489, 0.1267], ["O", "8f", 0.1596, 0.4992, 0.3327], ["O", "8f", 0.22, 0.1488, 0.1321]], "relaxed_in": "r²SCAN+U (U = 2.7 eV on Mo)", "starting_structure": "a measured one from the Crystallography Open Database"}, "values": {"mean_charges_e": {"Pb": 1.55, "Mo": 2.47, "P": 3.89, "O": -1.47}, "charges_of_unlike_sites_e": {"O1": -1.63, "O2": -0.97, "O3": -1.51, "O4": -1.48, "O5": -1.51, "O6": -1.51, "O7": -1.49, "O8": -1.51, "O9": -1.48}, "mean_basin_volumes_Å3": {"Pb": 23.2, "Mo": 10.8, "P": 2.8, "O": 15.4}}, "ground_state": {"method": "r²SCAN+U", "program": "our DFT code", "energy_above_hull_meV_per_atom": 0, "magnetic_order": "antiferromagnetic"}, "run_times": {"this_property": ["Our DFT code, r²SCAN+U single point with Bader charges (96 atoms, 40 k-points, spin-polarised): 8.2 min on 16 vCPUs (AMD EPYC)."]}}